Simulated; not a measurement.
{"formula": "V3Mo2Cr2", "space_group": "C2/m", "property": "relaxed structure and formation energy", "method": {"name": "r²SCAN", "program": "dft", "known_error": "On magnetic metals in our tests, it missed measured formation enthalpies by 0.08 eV per atom and volumes by 2% on average. Its competing phases and elements may have used any of our builds. Put on one zero, their energies agreed within 0.13 meV per atom in nine of ten, but about one magnetic run in fifty ended in another state."}, "notes": ["A learned potential took the relaxation's first steps, and DFT finished it. No distortion of lower symmetry was looked for, except any that an order of spins or orbitals brings, so the crystal may be unstable against one.", "The hull is built from a list of measured and predicted phases of these elements, in the same method. Most of those were relaxed by a learned potential and then loosely by DFT, which in a few left the potential's cell as it was.", "In our tests the cohesive energies of 22 transition metals missed by 0.4 eV per atom on average, and a compound carries its elements' errors in proportion.", "The states at the Fermi level are averaged over about 0.1 eV.", "A label such as V1 counts that element's sites, in the structure's order.", "The formation energy is relative to bcc V, bcc Mo and antiferromagnetic bcc Cr.", "Our list of phases has no other structure of this formula, so none was compared.", "r²SCAN puts the magnetic metals Cr, Fe and Co too low in energy beside many of their compounds, so one that has been made can seem unstable, most of all where that element is among its competing phases. In our tests, the formation energies of CoSb, Co₂P, Zr₂Co, HfCo₂, FeGe, FeSi and Cr₃Si lay about 0.1 to 0.2 eV per atom above measured ones, but those of Pt's alloys with Cr or Fe (CrPt₃, FePt, FePt₃ and Fe₃Pt) lay about as far below.", "A non-collinear magnetic order, of which none was calculated, may be lower.", "r²SCAN can give a metal moments that are too large, or that the real one lacks, and can choose the wrong order."], "structure": {"cell": {"a": 17.369, "b": 4.239, "c": 2.624, "beta": 94.93}, "sites": [["V", "2a", 0, 0, 0], ["V", "4i", 0.138, 0, 0.4232], ["Mo", "4i", 0.2877, 0, 0.8638], ["Cr", "4i", 0.4318, 0, 0.29]], "relaxed_in": "r²SCAN", "before_relaxation": {"source": "a calculated one from the Alexandria database", "space_group": "C2/m", "cell": {"a": 17.041, "b": 4.197, "c": 2.676, "beta": 96}, "sites": [["V", "2a", 0, 0, 0], ["V", "4i", 0.1354, 0, 0.4209], ["Mo", "4i", 0.289, 0, 0.8674], ["Cr", "4i", 0.4333, 0, 0.2983]]}}, "values": {"formation_energy_eV_per_atom": 0.001, "energy_above_hull_meV_per_atom": 87, "cohesive_energy_eV_per_atom": 4.61, "band_gap_eV": 0.0, "states_at_fermi_level_per_eV_per_atom": 0.78, "unenhanced_sommerfeld_coefficient_mJ_per_K2_per_mol_of_atoms": 1.83, "density_g_per_cm3": 7.74, "volume_Å3_per_atom": 13.75, "magnetic_order": "antiferromagnetic", "kind_of_order_is_decided_in_this_method": true, "net_moment_μB_per_formula_unit": 0.0, "dimensions_of_bonding": 3, "is_polar": false, "nearest_neighbours_Å": {"Cr–Cr": 2.52, "V–V": 2.55, "Mo–Mo": 2.62}, "neighbours": {"V1": "6 V (2 at 2.55, 2 at 2.62 and 2 at 2.94 Å) and 8 Cr (4 at 2.57 and 4 at 3.00 Å)", "V2": "4 V (1 at 2.55, 2 at 2.62 and 1 at 2.94 Å), 4 Cr (2 at 2.59 and 2 at 3.01 Å) and 6 Mo at 2.63 to 3.09 Å", "Mo": "6 Mo (4 at 2.62 and 2 at 3.07 Å), 6 V at 2.63 to 3.09 Å and 2 Cr at 2.65 and 3.03 Å", "Cr": "4 Cr (1 at 2.52, 2 at 2.62 and 1 at 2.92 Å), 8 V (4 at 2.57 to 2.59 and 4 at 3.00 to 3.01 Å) and 2 Mo at 2.65 and 3.03 Å"}, "lowest_mixture_of_other_formulas": [{"formula": "V3Mo2", "space_group": "R-3m", "share_of_atoms": 0.714, "formation_energy_eV_per_atom": -0.121, "structure_is_by_analogy": true}, {"formula": "Cr", "share_of_atoms": 0.286}], "energy_above_that_mixture_meV_per_atom": 87}, "run_times": {"relaxation_and_ground_state": ["The learned potential PET-OMat, first guess at the structure, which DFT may not use (7 atoms): 9 s on 4 vCPUs (AMD EPYC).", "r²SCAN single point, 7 runs (7 atoms): from 12 s (528 k-points, light settings) to 45 s (405 k-points, spin-polarised, light settings) on 4 vCPUs (Intel Xeon), summing to 3.5 min.", "r²SCAN single point, 25 runs (spin-polarised): from 7 s (7 atoms, 480 k-points, light settings) to 72 s (14 atoms, 240 k-points, light settings) on 16 vCPUs, summing to 12 min.", "r²SCAN relaxation, 8 runs: from 13 s (7 atoms, 405 k-points, 7 steps) to 95 s (14 atoms, 224 k-points, spin-polarised, 7 steps) on 16 vCPUs, summing to 5.6 min.", "r²SCAN single point (7 atoms, 405 k-points, spin-polarised, light settings): 3.0 min on 4 vCPUs (Intel Xeon).", "r²SCAN single point, 2 runs (7 atoms, spin-polarised, light settings): 25 s (432 k-points) and 34 s (480 k-points) on 16 vCPUs (Intel Xeon).", "r²SCAN single point with band energies (14 atoms, 480 k-points, bands at 311 k-points, spin-polarised): 64 s on 16 vCPUs (Intel Xeon).", "Together these used 5.8 vCPU-hours."]}}